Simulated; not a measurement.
{"step": "SiH2Br2* → SiHBr2* + H*", "face": "hexagonal MoSi₂(10-11)", "about": "Part of a network of reactions for the thermal atomic layer deposition of MoSi2 on itself. The slab was cut from the crystal at rev-vdW-DF2's lattice (a = 4.612, c = 6.600 Å), and is 6.8 Å thick, with its lowest 45% of atoms held and Si outermost. In rev-vdW-DF2 it had the lowest surface energy, by only 0.7%, of 24 endings of 6 low-index faces that aren't polar, each in its smallest cell, at chemical potentials midway between those of the film's equilibria with its two neighbouring solids. In rev-vdW-DF2's tests of this slab with Cl, CO and an adatom, a finer k-mesh than the energies' moved an energy of adsorption by up to 0.02 eV (1.5%), a wider cell (where the site was the same) by 0.02 eV (1.3%), and more held layers by 0.03 eV (2.0%), where the percentages are of those energies' mean size. The solid MoSi2 of a cycle's reactions is the usual form, against which this one's static energy is +0.028 eV an atom in rev-vdW-DF2. The film is taken to be this form of the crystal, though it may grow in another, or be amorphous.", "method": "Plane-wave PAW DFT in our DFT code. rev-vdW-DF2 made the structures and vibrations, from starts that learned potentials proposed, and r²SCAN+rVV10, optB88-vdW and RPBE are single points on those structures. optB88-vdW is close kin to rev-vdW-DF2, so their agreement shows little, and RPBE has no dispersion, so it binds large fragments too weakly. A star marks what is adsorbed. Each fragment is alone in its cell on a clean face, where a film that grows is crowded and rough. Energies are electronic, with no zero-point energy unless they say so. The slab is Mo18Si42, with its lowest 27 atoms held, in a cell of 1.07 nm² by 25 Å, with a dipole correction. Its k-mesh is 2×2 shifted for structures and 3×3 for energies, which are extrapolated from a Gaussian smearing of 0.2 eV. Each energy had a search for lower electronic states. rev-vdW-DF2's also tested for a magnet, and the other methods have spin only where it found one. Wavenumbers are with the slab held still, so by the reduced mass the stretch of a bond to one of its atoms is too low, by up to about half where that atom is much the lighter. Reactants and products are each at their lowest found, and apart, from runs that aren't among those timed here. For a metal complex that any cycle doses, a whole silane, H2, O2, O3 and N2O, that is only among the forms in which it lands from the gas. Free molecules and solids were relaxed in rev-vdW-DF2 too, in cells and meshes of their own, and each method has one cutoff for them and the slab. Atoms count as bonded within 1.22 times the sum of their covalent radii plus 0.1 Å, and hollows of different stacking aren't told apart.", "search": "The learned potential PET-MAD began 18 scans and 40 guesses with the bonds half made, and refined the lowest, which it also tried at 24 other places. Another learned potential climbed from 32 copies of the lowest tops. DFT tried 2 of the lowest paths, and a lower one may exist. Moves between sites and conformers are taken to be faster than the step. One calculator jumped between all these structures, which is the likely cause of any warning on its trajectory's energy.", "known_errors": ["Against 15 barriers of small molecules on Ru, Rh, Ir and NiAl, derived from measurements (three are those of functionals that match molecular beams, one of them RPBE), the mean absolute error was 0.41 eV (46% of the mean size) in rev-vdW-DF2, 0.50 (55%) in r²SCAN+rVV10, 0.35 (39%) in optB88-vdW and 0.16 (18%) in RPBE. On average rev-vdW-DF2 put the 7 from the gas 0.56 eV (77%) too low, the 5 splittings on the surface 0.29 eV (31%) too low and the 3 recombinations 0.28 eV (22%) too high. In rev-vdW-DF2, 29 differences between them of over 0.2 eV (0.87 on average) were 58% off, and 86% had the right sign. So rev-vdW-DF2 missed our pass mark (0.2 eV and 25%, with differences under 50% off and 85% right in sign). RPBE met it. Trends between faces are barely tested. No measured case had a halogen, a precursor or a large ligand, or was on Mo or a silicide.", "A random 162 steps were searched again on PET-MAD alone, about three times as hard and from another seed. In rev-vdW-DF2 its top was over 0.1 eV lower (about 14% of a typical barrier) in 24, and that much higher in 11. Only 10 of the lower ones were converged saddles that lead to the products, and those were at most 0.5 eV lower.", "As a test of the program alone, VASP made r²SCAN+rVV10 single points on the same structures for 1099 steps of smaller fragments without spin. Its barriers differed from our DFT code's by a mean 0.004 eV (0.6% of their mean size), and by at most 0.03."], "outcome": "The top is a saddle that was converged on DFT's forces, with a negative curvature along its mode. DFT relaxations from its two sides gave the structures before and after it. Those could stop at 0.05 eV/Å, so either may be a shelf and no true minimum. The saddle's mode hardly changes the reacting Si–H distance, so it's mainly another motion, such as a turn, a slide or an approach to the slab.", "top_above_the_reactants_eV": {"rev-vdW-DF2": 0.22, "r²SCAN+rVV10": 0.24, "optB88-vdW": 0.27, "RPBE": 0.35, "range": "0.13 eV, 48% of their mean size (0.05 eV without RPBE)"}, "top_above_the_free_molecule_eV": {"rev-vdW-DF2": -0.26, "r²SCAN+rVV10": -0.25, "optB88-vdW": -0.31, "RPBE": 0.56, "range": "0.87 eV, 252% of their mean size (0.06 eV without RPBE)", "signs": "differ, but only by RPBE's"}, "reaction_energy_eV": {"rev-vdW-DF2": -1.1, "r²SCAN+rVV10": -1.3, "optB88-vdW": -0.92, "RPBE": -0.55, "range": "0.75 eV, 78% of their mean size (0.38 eV without RPBE)", "signs": "agree"}, "rates": {"about": "By transition-state theory, at kT/h over the highest in free energy of the top and the two sides, with no tunnelling, diffusion or count of equivalent paths. Where two fragments meet, a constant is per site, and is to be multiplied by both coverages. The adsorbate's atoms vibrate harmonically on a rigid slab, with imaginary modes and those under 50 cm⁻¹ raised to that, which understates the entropy of what is loosely bound.", "°C": [200, 300, 400], "forward": {"rev-vdW-DF2_zero_point_change_to_the_top_eV": -0.03, "rev-vdW-DF2_prefactor_over_the_top_at_300_°C_per_s": "9.0e+11", "log10_rate_constant_per_s": {"rev-vdW-DF2": [9.9, 10.3, 10.5], "r²SCAN+rVV10": [9.7, 10.1, 10.4], "optB88-vdW": [9.5, 9.9, 10.2], "RPBE": [8.6, 9.2, 9.6], "range": [1.3, 1.1, 0.9], "range_without_RPBE": [0.4, 0.4, 0.3]}}, "backward": {"rev-vdW-DF2_zero_point_change_to_the_top_eV": 0.02, "rev-vdW-DF2_prefactor_over_the_top_at_300_°C_per_s": "1.1e+13", "log10_rate_constant_per_s": {"rev-vdW-DF2": [-1.3, 1.3, 3.0], "r²SCAN+rVV10": [-3.5, -0.6, 1.4], "optB88-vdW": [0.2, 2.5, 4.1], "RPBE": [3.3, 5.0, 6.2], "range": [6.8, 5.6, 4.8], "range_without_RPBE": [3.7, 3.1, 2.7]}}, "from_the_gas": {"about": "Of an ideal gas that is trapped at every collision, and then either leaves or takes this step, on 15 sites a nm².", "collisions_per_site_and_s_at_10_Pa": [5900.0, 5300.0, 4900.0], "log10_chance_per_collision": {"rev-vdW-DF2": [-1.8, -2.1, -2.3], "r²SCAN+rVV10": [-1.9, -2.2, -2.4], "optB88-vdW": [-1.3, -1.7, -2.0], "RPBE": [-10.6, -9.4, -8.5], "range": [9.3, 7.7, 6.5], "range_without_RPBE": [0.6, 0.5, 0.4]}}}, "in_rev-vdW-DF2": {"apart": {"SiH2Br2*": "no bond to the slab", "SiHBr2*": "Br to 1 Mo and 1 Si; Si to 1 Mo and 2 Si", "H*": "H to 1 Mo and 1 Si"}, "along_the_path": {"before": {"eV_against_the_top_on_the_structures_mesh": -0.21, "parting_Si2–H4_Å": 1.48, "bonded": "no bond to the slab"}, "top": {"eV_against_the_top_on_the_structures_mesh": 0.0, "parting_Si2–H4_Å": 1.51, "bonded": "H to 1 Mo"}, "after": {"eV_against_the_top_on_the_structures_mesh": -0.95, "parting_Si2–H4_Å": 2.39, "bonded": "Si to 1 Mo and 1 Si; H to 2 Mo; Br to 1 Si"}}, "at_the_top": {"bonds_to_the_slab_Å": {"H4–Mo(s)": [2.12]}, "own_bonds_Å": {"Br1–Si2": 2.22, "Si2–H3": 1.48, "Si2–H4": 1.51, "Si2–Br5": 2.23}, "bader_charge_e": -0.04, "bader_charges_e": {"Br1": -0.65, "Si2": 2.51, "H3": -0.61, "H4": -0.64, "Br5": -0.65}, "work_function_eV": {"clean": 5.07, "with_it": 4.83}, "d_band_centre_of_the_bonded_atoms_when_clean_eV": -0.1, "largest_move_of_a_slab_atom_Å": 0.2, "wavenumbers_cm-1": "17i 14 21 31 63 92 119 365 437 526 611 714 772 1903 2194", "structure_Å": "Br1 0.00 0.00 3.16; Si2 0.65 1.98 2.38; H3 -0.19 3.06 2.94; H4 0.57 1.86 0.87; Br5 2.80 2.34 2.83; Mo(s) 0.35 2.46 -1.15"}}, "notes": ["SiH2Br2* is taken as it lands from the gas, with no full bond from its Si to the slab. A form with one may be much lower, and may be the one in which it lands on another face.", "Past the top further bonds part, to give SiHBr* + Br* + H*, so the path doesn't end at the equation's products, and any backward rate follows only from detailed balance.", "In RPBE the reactant lies above the free molecule at this structure, so that method's rates here mean little."], "doubts": ["Some of these results are doubtful; see the notes after them."], "notes_on_the_results": {"doubts": ["SiHBr2* moves an atom of the slab by 0.83 Å, so it doesn't simply lie on the face as that was cut.", "SiHBr2* is 0.14 eV higher in rev-vdW-DF2 in the lowest pose found with no bond past the usual limit."]}, "run_times": ["a search for a fragment's poses with the learned potential PET-MAD (65 atoms): 330 s on 16 vCPUs (AMD EPYC).", "a search for a step's saddles with the learned potential PET-MAD (65 atoms): 1,105 s on 16 vCPUs (AMD EPYC).", "rev-vdW-DF2 search for a saddle and its ends in our DFT code, with the learned potential PET-MAD choosing the steps, 2 runs (65 atoms): 304 to 632 s each on 16 vCPUs (Intel Xeon).", "rev-vdW-DF2 relaxation of a slab in our DFT code (60 atoms): 35 s on 16 vCPUs (Intel Xeon).", "rev-vdW-DF2 single point on a slab in our DFT code, with a search for lower electronic states, 3 runs (60 to 65 atoms): 21 to 159 s each on 16 vCPUs (AMD EPYC, Intel Xeon).", "r²SCAN+rVV10 single point on a slab in our DFT code, with a search for lower electronic states, 2 runs (60 to 65 atoms): 94 to 711 s each on 16 vCPUs (Intel Xeon).", "optB88-vdW single point on a slab in our DFT code, with a search for lower electronic states, 2 runs (60 to 65 atoms): 38 to 42 s each on 16 vCPUs (Intel Xeon).", "RPBE single point on a slab in our DFT code, with a search for lower electronic states, 2 runs (60 to 65 atoms): 21 to 33 s each on 16 vCPUs (AMD EPYC, Intel Xeon).", "searches for saddles and their ends with a learned potential, and not DFT (65 atoms): 15 s on one shared H100.", "rev-vdW-DF2 force constants of an adsorbate by finite differences in our DFT code (65 atoms): 337 s on 16 vCPUs (Intel Xeon)."]}